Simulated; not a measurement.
{"formula": "Cs3PbIn3Br8", "space_group": "R-3m", "property": "electric field gradients and quadrupole couplings", "method": {"name": "r²SCAN+rVV10", "program": "dft", "known_error": "In our tests on 74 crystals, 83 quadrupole couplings of various elements lay typically 10% from the measured ones, and within 25% four times in five, though small ones can be far off."}, "notes": ["The gradients are for atoms at rest. Vzz is the tensor's principal value of largest size. A coupling is the size of eQVzz/h, for the isotope's tabulated quadrupole moment Q (Stone, IAEA, INDC(NDS)-0833, 2021). A site's number counts its element's sites in the structure's order.", "Spin–orbit coupling is left out, which can move the gradients at and beside Pb and In. In our tests it moved some heavy elements' by next to nothing, and Bi's in Bi₂Se₃ by over half.", "We haven't compared a gradient at Pb with measurement, so the known error doesn't cover it.", "The remaining notes are on the crystal's structure and ground state.", "Without spin–orbit coupling, the gap in r²SCAN+rVV10 of a halide of Tl or Pb is typically about 10% too narrow.", "With spin–orbit coupling a gap in r²SCAN+rVV10 is usually too narrow, so it needn't be nearer the real one than the gap without."], "values": {"sites": {"Cs": {"Vzz_1e21_V_per_m2": -6.87, "asymmetry": 0.09, "isotope": "133Cs", "quadrupole_coupling_size_MHz": 0.57, "highest_NQR_line_MHz": 0.122}, "Pb": {"Vzz_1e21_V_per_m2": 0.95, "asymmetry": 0.0}, "In": {"Vzz_1e21_V_per_m2": 1.66, "asymmetry": 0.16, "isotope": "115In", "quadrupole_coupling_size_MHz": 31.1, "highest_NQR_line_MHz": 5.17}, "Br1": {"Vzz_1e21_V_per_m2": 1.26, "asymmetry": 0.0, "Vzz_axis": "along c", "isotope": "79Br", "quadrupole_coupling_size_MHz": 9.37, "highest_NQR_line_MHz": 4.69}, "Br2": {"Vzz_1e21_V_per_m2": 6.55, "asymmetry": 0.21, "Vzz_axis": "towards a neighbouring Pb", "isotope": "79Br", "quadrupole_coupling_size_MHz": 48.9, "highest_NQR_line_MHz": 24.6}}}, "structure": {"cell": {"a": 9.425, "c": 25.006}, "sites": [["Cs", "9d", 0.5, 0, 0.5], ["Pb", "3a", 0, 0, 0], ["In", "9e", 0.5, 0, 0], ["Br", "6c", 0, 0, 0.2584], ["Br", "18h", 0.1534, 0.8466, 0.0696]], "relaxed_in": "r²SCAN+rVV10", "starting_structure": "a calculated one from the Alexandria database"}, "ground_state": {"method": "r²SCAN+rVV10", "program": "dft", "energy_above_hull_meV_per_atom": 89, "magnetic_order": "none"}, "notes_on_the_results": {"notes": ["By Löwdin's projections, Br1's p orbital along the axis of Vzz holds 1.79 electrons, and the two across it 1.80 each on average; Br2's p orbital along the axis of Vzz holds 1.78 electrons, and the two across it 1.81 each on average. These counts move charge from anions to cations, so they compare only between sites with like neighbours, and to about 0.03 electron. In our tests an imbalance of under 0.2 electron followed the gradient poorly."]}, "run_times": {"this_property": ["r²SCAN+rVV10 single point with electric field gradients (15 atoms, 4×4×4 k-mesh): 44 s on 4 vCPUs (Intel Xeon).", "r²SCAN+rVV10 single point (15 atoms, 4×4×4 k-mesh): 82 s on 4 vCPUs (Intel Xeon).", "Together these used 8.4 vCPU-minutes."]}}